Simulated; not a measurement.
{"formula": "La2Pd3ZnSn4", "space_group": "P-4m2", "property": "surface energy and work function", "of": {"face": "(1 1 2)", "termination": "PdSn, with La2PdZnSn2 at 0.66 Å beneath it as cut"}, "method": {"name": "r²SCAN on a slab", "program": "dft", "known_error": "In our r²SCAN tests, work functions were 0.2 eV too low on average and up to 0.7 (37 faces of 16 crystals), and five elements' mean surface energies within 21% of measurement; compounds' are untested."}, "notes": ["The surface stress is rough: in our test on one face of a metal, it went from 0.8 to 1.9 N/m with the mesh and the thickness.", "The cut breaks 9.8 La–Sn (3.44 to 3.62 Å), 7.3 La–Pd (3.50 to 3.52 Å), 7.3 Pd–Sn (2.69 to 2.70 Å), 2.4 La–Zn (3.52 Å), 2.4 Pd–Zn (3.22 Å), 2.4 Sn–Sn (3.22 Å) and 2.4 Zn–Sn (2.70 Å) bonds per nm², for the two new faces together.", "The slab is bare and stoichiometric. A learned potential (PET-OMat) chose its cut and starting positions, from which r²SCAN relaxed it, with its middle held. A reconstruction may have been missed, and no other thickness was tried.", "The values leave out spin–orbit coupling."], "values": {"surface_energy_J_per_m2": 0.96, "work_function_eV": 4.06, "tensile_surface_stress_averaged_over_directions_N_per_m": 1.4, "outer_atoms_move_out_from_slab_middle_A": {"Sn": -0.03, "Pd": -0.57}}, "structure": {"cell": {"a": 4.55, "c": 11.004}, "sites": [["La", "2g", 0, 0.5, 0.2438], ["Pd", "1a", 0, 0, 0], ["Pd", "2g", 0, 0.5, 0.6298], ["Zn", "1b", 0.5, 0.5, 0], ["Sn", "1c", 0.5, 0.5, 0.5], ["Sn", "1d", 0, 0, 0.5], ["Sn", "2g", 0, 0.5, 0.868]], "relaxed_in": "r²SCAN", "starting_structure": "a calculated one from the Alexandria database", "slab": {"atoms": 40, "thickness_A": 11.1, "surface_cell": {"a": 6.43, "b": 12.75, "gamma": 90.0}}}, "ground_state": {"method": "r²SCAN", "program": "dft", "energy_above_hull_meV_per_atom": 7, "magnetic_order": "none"}, "run_times": {"this_property": ["The learned potential PET-OMat, first guess at the structure, which DFT may not use (10 atoms): 12 s on 4 vCPUs (AMD EPYC).", "The learned potential PET-OMat, screening and relaxations of candidate slabs, 3 runs (at most 112 atoms): from 31 s (1 face) to 4.3 min (13 faces) on 16 vCPUs (Intel Xeon), summing to 5.4 min.", "r²SCAN relaxation in a fixed cell, 3 runs (cell with vacuum): from 18 s (10 atoms, 64 k-points, 5 steps) to 2.3 min (30 atoms, 32 k-points, 8 steps) on 16 vCPUs (Intel Xeon), summing to 4.5 min.", "r²SCAN single point, 5 runs: from 28 s (10 atoms, 864 k-points) to 2.3 min (30 atoms, 60 k-points, cell with vacuum) on 16 vCPUs (Intel Xeon), summing to 6.7 min.", "r²SCAN single point (10 atoms, 144 k-points, cell with vacuum): 64 s on 4 vCPUs (Intel Xeon).", "Together these used 4.5 vCPU-hours.", "These runs were for 3 cuts of its faces together."]}}